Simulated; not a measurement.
{"formula": "WMn4Ru", "space_group": "F-43m", "property": "altermagnetism and spin splitting", "method": {"name": "r²SCAN", "program": "The DFT code and BoltzTraP2 26.3.1", "known_error": "Its classing of a given order agreed with a second analysis for all 137 antiferromagnets in our tests, and r²SCAN overstated the largest splitting by 40% in the one metal that we set against photoemission (Yang et al., arXiv:2405.12575)."}, "notes": ["The remaining notes are on the crystal's structure and ground state.", "r²SCAN can give a metal moments that are too large, or that the real one lacks, and can choose the wrong order."], "caution": "The crystal's structure or ground state is in some doubt; see the notes after the results.", "structure": {"cell": {"a": 6.711}, "sites": [["W", "4a", 0, 0, 0], ["Mn", "16e", 0.6246, 0.6246, 0.6246], ["Ru", "4c", 0.25, 0.25, 0.25]], "relaxed_in": "r²SCAN", "starting_structure": "a calculated one from the Alexandria database"}, "values": {"is_altermagnet": true, "largest_spin_moment_within_a_sphere_μB": 2.23, "wave_type": "d", "mean_splitting_in_the_top_1_eV_of_filled_states_eV": 0.161, "mean_splitting_in_the_bottom_1_eV_of_empty_states_eV": 0.15, "largest_splitting_in_those_filled_states_eV": 0.718, "largest_spin_polarisation_of_a_current_percent": null, "is_clearly_below_other_sorts_of_order": null, "best_other_order_less_best_altermagnet_meV_per_magnetic_atom": 38}, "ground_state": {"method": "r²SCAN", "program": "dft", "energy_above_hull_meV_per_atom": 237, "magnetic_order": "antiferromagnetic"}, "notes_on_the_results": {"notes": ["In the calculated order, spins are opposed in 2/3 of the Mn–Mn pairs at 2.36 Å and in 2/3 at 2.38 Å. The real crystal's pattern can be another.", "It is an altermagnet, of d-wave type. No translation or inversion takes one spin's atoms to the other's, but a fourfold rotoinversion does. So the two spins' bands are split, with a sign that changes across two surfaces through Γ. Of the orders that were searched, the best that isn't an altermagnet lies 38 meV per Mn higher. An order that alternates from cell to cell is no altermagnet. For each of the 3 distinct ways to double the cell, the one that is most like this order was also run, with no atom moved from this order's own relaxed structure. The lowest of those, which alternates across the (111) planes, lies 38 meV per Mn higher. The energy that is given for the best other order counts the lowest of the doubled cells too.", "The splittings leave out spin–orbit coupling, and are between each band and the same band of the other spin at its k-point. A mean splitting is over a mesh of 1,009 k-points that is skewed to keep off the planes where symmetry allows no splitting. The largest splitting found in the top 1 eV of the filled states is 0.72 eV, between −1.05 and −0.33 eV from the Fermi level, at a point near k = (0.36, 0.36, 0.07). Bands are paired in order of energy, which understates a splitting where they cross. By BoltzTraP2, at 300 K and with one relaxation time for both spins, a current is polarised by 0% at most, which is less than the k-mesh resolves. Here k is in the reciprocal axes of the conventional cell.", "The remaining notes are on the crystal's structure and ground state.", "In its magnetic order, a distortion strains the crystal by up to 1.5%, which is averaged out in the structure that is given."]}, "run_times": {"this_property": ["r²SCAN single point with band energies (6 atoms, 1,152 k-points, bands at 504 k-points, spin-polarised): 45 s on 16 vCPUs (AMD EPYC).", "BoltzTraP2, band interpolation and Boltzmann transport for one spin (6 atoms, 6 bands, 428 irreducible k-points): 4 s on 16 vCPUs (AMD EPYC).", "r²SCAN single point, 3 runs (spin-polarised): from 22 s (6 atoms, 8×8×8 k-mesh) to 49 s (12 atoms, 256 k-points) on 4 vCPUs (AMD EPYC), summing to 1.9 min.", "r²SCAN single point (12 atoms, 256 k-points, spin-polarised): 21 s on 16 vCPUs (AMD EPYC).", "Together these used 26 vCPU-minutes."]}}